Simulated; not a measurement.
{"formula": "La2RhSi3", "space_group": "P6/mmm", "property": "optical response and colour of a metal", "method": {"name": "r²SCAN", "program": "dft", "known_error": "In our tests on 21 metals, its reflectance near 633 nm missed the measured one by 4 percentage points in the median, but by 19 to 28 in copper, TiN and AuAl₂, and in an earlier test by 38 in VN."}, "notes": ["The spectrum is that of independent particles, without local fields or spin–orbit coupling. The free electrons' damping isn't calculated, but taken as 0.1 eV. The transitions between bands are smeared by 0.1 eV, and their lifetimes, which would smooth peaks and dips, are left out.", "A reflectance is a flat surface's at normal incidence, and the colour is that of its mirror reflection in daylight. They and ε are means over polarisations. The film is free-standing and has that mean ε, and the sunlight is AM1.5G. The sphere is far smaller than the wavelength, and a value for a range is a mean over photon energy.", "r²SCAN misplaces the f levels of La, so the transitions from or to them are unreliable.", "The lowest plasmon is taken as the first energy at which ε₁ rises through zero with an ε₂ under 2, or under 5 if that zero is sharp. The strongest peak of energy loss can lie far higher. Over 8 eV ε₁ often grazes zero, so the plasmon can be many eV wide, and another zero could have counted. Its energy hasn't been tested against measurement."], "structure": {"cell": {"a": 8.293, "c": 4.37}, "sites": [["La", "1a", 0, 0, 0], ["La", "3f", 0.5, 0, 0], ["Rh", "2d", "1/3", "2/3", 0.5], ["Si", "6m", 0.1667, 0.3334, 0.5]], "relaxed_in": "r²SCAN", "starting_structure": "a calculated one from the Materials Project"}, "values": {"unscreened_plasma_energy_of_free_electrons_eV": 2.66, "least_unscreened_plasma_energy_over_polarisations_eV": 2.61, "polarisation_of_plasmon_and_onset": "none, as they are those of the mean ε", "lowest_plasmon_eV": 14.32, "interband_onset_eV": null, "reflectance_percent": {"450 nm": 44, "550 nm": 48, "633 nm": 48, "650 nm": 49}, "permittivity_at_633_nm": {"ε1": 3.9, "ε2": 18}, "interband_ε2": {"0.5 eV": 35, "0.75 eV": 25, "1 eV": 21, "1.25 eV": 16, "1.5 eV": 19, "2 eV": 18, "3 eV": 13, "5 eV": 10}, "colour_CIELAB": {"L*": 75, "a*": 0, "b*": 4, "C*": 4}, "sunlight_absorbed_by_an_opaque_piece_percent": 50, "daylight_through_a_10_nm_film_percent": 27, "width_of_hyperbolic_range_eV": 0.0, "absorption_of_a_small_sphere_in_water_um2_per_um3": {"400 to 700 nm": 14, "700 to 1350 nm": 5.7}, "mean_interband_ε2_from_800_to_2500_nm": 21}, "ground_state": {"method": "r²SCAN", "program": "dft", "energy_above_hull_meV_per_atom": 0, "magnetic_order": "none"}, "notes_on_the_results": {"notes": ["The free electrons' plasma energy is 2.66 eV (2.6 across c and 2.8 along c). The mean ε₁ first rises through zero at 0.70 eV, but with an ε₂ of 26 that is too damped to count as a plasmon. The lowest zero that is sharp, or has little loss, is the plasmon at 14.32 eV.", "Up to 8 eV, the mean ε₂ of the transitions between bands has local peaks of 25 at 1.7 eV and 12 at 4.7 eV. It is already over 1 at 0.3 eV, the lowest energy that is looked at, so no onset is given. A clear window, in which it stays under 1 just above the plasmon, is looked for only where the plasmon lies under 5 eV.", "At 633 nm, by axis, ε is 1.8 + 21i across c and 8.1 + 11i along c. Depending on the polarisation, it reflects 53% across c and 38% along c, a contrast of 15 points.", "Between 0.5 and 5 eV, a small sphere of it in water absorbs with its most prominent peak at 3.88 eV, where its cross-section for each volume is 40 μm² per μm³ and ε is −0.54 + 8.6i for the polarisation that absorbs most. The sphere's plasmon needs ε₁ near −3.5 and a small ε₂.", "From 3.20 eV to 3.95 eV, ε₁ is negative for one polarisation and positive for another, and that is the widest of several such stretches. But to count as hyperbolic it has to be larger in size than ε₂ in both, and no such range is 0.05 eV wide. Within that stretch it comes nearest at 3.63 eV, where ε is −2.6 + 11i across c and 2.4 + 11i along c.", "The remaining notes are on the crystal's structure and ground state.", "The crystal's relaxation began in space group P6_3/mmc with 24 atoms in the primitive cell, and ended within 0.03 Å of the higher symmetry of space group P6/mmm."]}, "run_times": {"this_property": ["r²SCAN single point with independent-particle optics (12 atoms, 270 k-points, 132 empty bands): 23 min on 4 vCPUs (AMD EPYC)."]}}